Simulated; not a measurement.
{"material": "amorphous SiO₂/largely crystalline HfO₂ with an oxide layer of In, at 10.9×10¹⁴ cations/cm²", "family": "thinner and thicker dipole layers between amorphous silica and largely crystalline hafnia", "design": {"dopant": "In", "codopant": null, "share": 50, "cations": 12}, "added_cations_1e14_per_cm2": {"In": 10.88}, "method": "Learned potentials made this structure. NEP89 quenched the two films, and PET-MAD relaxed them, and then, with every mass set to 25 u, melted the middle of the stack at 5000 K, held it at 3200 K for 4.5 ps, cooled it to 1400 K in 9 ps and then to 100 K, and relaxed it. r²SCAN at 500 eV (PAW, Γ point, dipole correction) then relaxed it for up to 12 steps, towards 0.12 eV/Å. Atoms tagged 0 stayed where the potentials put them, and those tagged 2 moved as one body. The undoped stacks' and crystalline oxides' values were calculated beforehand in the DFT code, with the same PAW files. A threshold shift is the vacuum step of a blank, which is the same stack with a layer of HfO₂, less this stack's. The blank's layer has as many cations as this one. What HSE06 adds to the blank is taken from a blank with eight. No cell was tested for whether bonds still join the silica to the hafnia.", "check_against_measurements": "At this dose the method failed its check. With La, Al and Y, mean shifts from the blank were 0.37 V off, where predicting no shift gives 0.29, though the three came out in the measured order. From the stack with no layer, which wasn't the check's zero, they were 0.20 V off. The measured values were interpolated or scaled from other doses, and the other elements and quantities are unchecked at this one. No measured shift was compared for In.", "limits": "There is no silicon channel, gate metal or fixed charge, and the layer was put at the interface by hand. The potentials have no explicit long-range electrostatics. PET-MAD's energies favour large dipoles more than r²SCAN's do, so it probably exaggerates differences between layers. The slab's free faces can set its gap. The melt's height is fixed by an assumed volume for each oxide, which the added thickness mostly repeats.", "note": "This is one small glass. Its step scatters from glass to glass by 0.6 to 1.2 V, depending on the layer, so only the mean of many is a prediction. A state's shares are as the DFT code divides it among the atoms, and another division would give other shares.", "zero_of_the_shifts": "The blank only adds HfO₂ to HfO₂, which should shift nothing, yet its vacuum step lies 0.41 ± 0.05 V from that of the stack with no layer, for an unknown cause. So the zero of these shifts is unsure by about that much, and those from the blank were mostly more negative than the measured ones. This layer's mean shift is negative from the blank and positive from the stack with no layer, so the calculation doesn't show which way it moves a threshold.", "threshold_shift_of_all_cells_V": {"mean": -0.212, "standard_error": 0.07, "cells": 126, "mean_from_the_stack_with_no_layer": 0.197}, "r2SCAN": {"vacuum_step_hafnia_less_silica_eV": -2.239, "slab_gap_eV": 2.373, "highest_filled_state_shares": {"O": 0.96, "Si": 0.04, "Hf": 0.0, "In": 0.01}, "lowest_empty_state_shares": {"O": 0.57, "Si": 0.02, "Hf": 0.05, "In": 0.36}, "threshold_shift_V": 0.316, "largest_force_left_eV_per_angstrom": 0.115, "dopants": {"In": {"effective_coordination_number": 5.07, "oxygen_bond_angstrom": 2.14, "share_of_its_oxygens_on_Si": 0.39, "share_of_its_oxygens_on_Hf": 0.56}}, "Si_O_Si_bridges": 39, "oxygens_on_one_Si": 18, "O_O_bonds": 0}, "structure_from_the_learned_potentials": {"cell_angstrom": [10.5, 10.5, 30.0], "elements": "O O O O O O Si O Si Si Si O O O O O Si Si Si O O O O O O Si Si Si O O O Si O O O O Si O O O O Si O O O O Si Si O O Si Si O O Si O O O O O Si Si Si Si O O O Si O O O Si O O Hf O O Hf Hf Hf O O O Hf O O O O Hf O O O Hf O O Hf O O O O Hf O Hf O O Hf O O O O O O Hf Hf Hf O Hf Hf O O O Hf Hf O Hf O O O Hf O Hf O O O O O O O O Hf Hf O O Hf O O In O O In In O O In O O In In In O O O O In In O O In O O O In In O", "tags": "010001100100101110101101100111011110100001101111011100001100000110101010222211121121122122122121222111221222211122111111122211121211212121222211111111111111111111111111111111", "positions_angstrom": [[2.609, 7.785, 8.204], [6.588, 5.749, 14.95], [5.663, 5.964, 8.421], [4.306, 8.141, 6.256], [8.296, 1.01, 6.092], [8.655, 4.072, 14.194], [7.847, 0.749, 11.092], [8.242, 5.737, 7.416], [5.286, 4.387, 8.355], [2.334, 9.417, 12.997], [10.488, 8.053, 6.37], [6.395, 3.799, 7.346], [2.891, 2.529, 11.807], [2.153, 3.563, 5.636], [5.432, 3.725, 9.836], [0.805, 9.594, 9.656], [1.936, 3.854, 11.771], [8.825, 5.439, 5.93], [1.234, 8.14, 9.087], [3.838, 4.085, 7.693], [4.357, 1.09, 9.99], [2.805, 5.084, 12.434], [0.274, 1.742, 5.926], [7.519, 2.364, 10.909], [1.694, 1.228, 9.904], [6.728, 1.001, 6.423], [0.624, 3.317, 6.17], [5.045, 3.548, 17.662], [7.839, 6.879, 9.671], [9.332, 0.261, 10.681], [6.477, 1.127, 8.051], [5.57, 0.348, 9.187], [9.174, 6.437, 11.951], [6.656, 10.431, 10.358], [5.606, 3.364, 12.517], [6.797, 8.0, 7.44], [0.199, 3.769, 9.332], [1.538, 8.068, 5.852], [9.853, 0.628, 8.12], [2.889, 5.972, 6.181], [6.051, 10.086, 5.999], [2.783, 6.421, 13.401], [10.118, 2.37, 9.863], [4.785, 4.361, 5.276], [5.674, 1.016, 14.544], [1.503, 4.17, 10.257], [2.969, 1.18, 10.85], [0.093, 0.676, 9.597], [9.567, 6.902, 5.632], [9.576, 4.89, 9.73], [7.968, 5.056, 15.379], [8.547, 5.765, 10.631], [9.976, 4.324, 5.6], [4.895, 9.647, 8.32], [7.15, 6.618, 8.233], [6.222, 2.207, 5.439], [2.98, 10.441, 11.943], [1.264, 7.175, 10.373], [7.487, 4.775, 5.167], [0.604, 3.731, 7.724], [3.409, 4.463, 6.159], [5.507, 8.925, 7.002], [6.265, 3.812, 5.725], [6.397, 3.57, 11.146], [3.835, 6.243, 14.59], [0.049, 7.833, 8.022], [9.019, 2.114, 18.881], [2.859, 7.511, 6.62], [7.343, 4.863, 11.232], [9.984, 9.557, 6.021], [7.954, 0.758, 12.744], [9.77, 0.587, 6.513], [8.895, 3.522, 22.819], [1.902, 8.773, 22.826], [7.145, 10.186, 23.304], [3.645, 1.127, 24.833], [0.208, 2.188, 20.797], [3.69, 0.618, 19.405], [4.186, 0.067, 15.491], [5.397, 2.274, 24.407], [6.856, 6.973, 17.381], [3.575, 10.376, 17.349], [3.65, 8.818, 24.784], [1.947, 3.229, 20.678], [2.962, 7.926, 12.722], [1.898, 6.051, 23.016], [7.148, 6.377, 24.829], [0.126, 4.642, 21.247], [7.147, 4.936, 23.303], [1.898, 3.523, 22.822], [1.677, 4.673, 19.261], [5.4, 3.52, 22.82], [3.646, 10.186, 23.308], [10.464, 7.356, 21.064], [8.897, 8.771, 22.823], [7.349, 5.98, 19.069], [0.148, 6.377, 24.831], [5.396, 0.799, 23.019], [7.147, 1.128, 24.829], [8.807, 9.936, 19.02], [0.134, 5.953, 19.691], [9.204, 7.213, 18.77], [8.896, 2.274, 24.404], [3.648, 3.569, 24.778], [4.467, 7.203, 20.064], [1.899, 7.522, 24.408], [1.897, 0.801, 23.018], [0.146, 1.129, 24.831], [3.649, 6.375, 24.829], [3.706, 4.666, 20.952], [0.586, 3.611, 12.776], [8.968, 4.77, 19.314], [0.147, 10.188, 23.307], [3.647, 4.936, 23.303], [8.894, 8.688, 20.648], [0.603, 8.513, 16.542], [5.458, 3.369, 20.701], [5.276, 6.972, 15.895], [7.183, 7.434, 20.418], [1.854, 7.155, 19.192], [5.626, 4.677, 18.816], [5.398, 7.523, 24.405], [1.897, 2.274, 24.407], [0.146, 8.819, 24.782], [5.523, 8.725, 20.719], [2.153, 1.999, 18.948], [7.069, 4.67, 21.102], [8.897, 0.798, 23.016], [3.458, 5.79, 19.067], [5.395, 8.771, 22.82], [7.302, 0.792, 18.906], [7.246, 9.882, 21.218], [5.398, 6.048, 23.014], [0.033, 9.967, 21.127], [7.145, 8.82, 24.779], [7.099, 2.138, 20.528], [7.147, 3.57, 24.781], [3.52, 4.107, 17.652], [0.144, 3.57, 24.778], [0.147, 4.938, 23.304], [8.898, 7.523, 24.408], [8.898, 6.05, 23.017], [5.558, 10.139, 19.228], [8.926, 3.257, 20.668], [0.45, 1.058, 17.023], [9.174, 6.201, 15.463], [9.268, 2.46, 12.937], [1.925, 9.892, 19.168], [5.188, 2.209, 18.623], [0.208, 10.172, 15.312], [9.249, 2.52, 16.739], [9.504, 1.421, 14.778], [5.619, 3.525, 16.202], [1.733, 8.611, 20.79], [3.776, 2.082, 20.88], [1.178, 6.525, 13.781], [7.563, 0.341, 14.905], [2.366, 8.539, 17.553], [2.038, 2.634, 16.911], [2.558, 9.887, 14.556], [0.49, 3.781, 16.2], [5.28, 8.858, 15.429], [3.338, 2.031, 15.374], [0.23, 7.646, 12.017], [4.935, 3.01, 14.349], [8.759, 9.256, 15.345], [0.688, 9.382, 13.036], [0.15, 4.93, 14.533], [8.051, 4.237, 16.776], [7.509, 1.07, 16.952], [3.702, 9.814, 21.095], [9.003, 7.82, 16.779], [0.191, 0.701, 19.207], [3.808, 6.978, 17.347]]}, "structure_after_r2SCAN": {"cell_angstrom": [10.5, 10.5, 30.0], "elements": "O O O O O O Si O Si Si Si O O O O O Si Si Si O O O O O O Si Si Si O O O Si O O O O Si O O O O Si O O O O Si Si O O Si Si O O Si O O O O O Si Si Si Si O O O Si O O O Si O O Hf O O Hf Hf Hf O O O Hf O O O O Hf O O O Hf O O Hf O O O O Hf O Hf O O Hf O O O O O O Hf Hf Hf O Hf Hf O O O Hf Hf O Hf O O O Hf O Hf O O O O O O O O Hf Hf O O Hf O O In O O In In O O In O O In In In O O O O In In O O In O O O In In O", "tags": "010001100100101110101101100111011110100001101111011100001100000110101010222211121121122122122121222111221222211122111111122211121211212121222211111111111111111111111111111111", "positions_angstrom": [[2.609, 7.785, 8.204], [7.028, 5.417, 14.488], [5.663, 5.964, 8.421], [4.306, 8.141, 6.256], [8.296, 1.01, 6.092], [9.182, 3.784, 14.05], [7.918, 0.795, 10.834], [8.242, 5.737, 7.416], [5.286, 4.387, 8.355], [2.675, 9.282, 12.542], [10.488, 8.053, 6.37], [6.395, 3.799, 7.346], [2.987, 2.453, 11.532], [2.153, 3.563, 5.636], [5.39, 3.794, 9.821], [0.904, 9.513, 9.667], [2.28, 3.902, 11.492], [8.825, 5.439, 5.93], [1.249, 8.047, 9.082], [3.838, 4.085, 7.693], [4.442, 1.227, 9.743], [3.269, 5.069, 12.033], [0.274, 1.742, 5.926], [7.499, 2.27, 10.295], [1.751, 1.2, 9.564], [6.728, 1.001, 6.423], [0.624, 3.317, 6.17], [5.751, 3.191, 17.177], [7.838, 6.825, 9.685], [9.387, 0.174, 10.519], [6.477, 1.127, 8.051], [5.626, 0.32, 9.152], [9.185, 6.395, 11.952], [6.678, 10.35, 10.337], [5.74, 3.045, 12.198], [6.797, 8.0, 7.44], [0.31, 3.798, 9.343], [1.538, 8.068, 5.852], [9.853, 0.628, 8.12], [2.889, 5.972, 6.181], [6.051, 10.086, 5.999], [3.227, 6.392, 12.982], [10.283, 2.446, 10.178], [4.785, 4.361, 5.276], [6.21, 0.774, 14.158], [1.729, 4.223, 10.024], [3.042, 1.18, 10.523], [0.191, 0.518, 9.52], [9.567, 6.902, 5.632], [9.717, 4.939, 9.712], [8.463, 4.931, 15.004], [8.612, 5.727, 10.604], [9.976, 4.324, 5.6], [4.895, 9.647, 8.32], [7.15, 6.618, 8.233], [6.222, 2.207, 5.439], [3.148, 10.366, 11.484], [1.268, 7.06, 10.337], [7.487, 4.775, 5.167], [0.604, 3.731, 7.724], [3.409, 4.463, 6.159], [5.507, 8.925, 7.002], [6.265, 3.812, 5.725], [6.534, 3.439, 10.896], [4.308, 6.247, 14.145], [0.049, 7.833, 8.022], [9.684, 1.689, 18.352], [2.859, 7.511, 6.62], [7.535, 4.666, 11.173], [9.984, 9.557, 6.021], [8.153, 1.12, 12.432], [9.77, 0.587, 6.513], [9.619, 3.049, 22.223], [2.626, 8.3, 22.23], [7.87, 9.713, 22.708], [4.37, 0.654, 24.237], [0.924, 1.744, 20.211], [4.393, 0.205, 18.868], [4.725, -0.206, 14.977], [6.121, 1.801, 23.811], [7.491, 6.814, 16.816], [4.247, 9.987, 16.838], [4.375, 8.345, 24.188], [2.659, 2.802, 20.114], [3.355, 7.844, 12.228], [2.623, 5.578, 22.42], [7.872, 5.904, 24.232], [0.887, 4.19, 20.66], [7.871, 4.463, 22.707], [2.622, 3.05, 22.226], [2.404, 4.245, 18.663], [6.124, 3.047, 22.224], [4.371, 9.713, 22.712], [11.168, 6.896, 20.473], [9.621, 8.298, 22.226], [8.112, 5.528, 18.281], [0.873, 5.904, 24.234], [6.12, 0.326, 22.422], [7.872, 0.655, 24.233], [9.442, 9.417, 18.301], [0.837, 5.499, 19.094], [9.913, 6.762, 18.17], [9.62, 1.801, 23.808], [4.373, 3.096, 24.182], [4.984, 6.841, 19.618], [2.624, 7.049, 23.812], [2.622, 0.328, 22.422], [0.871, 0.656, 24.235], [4.373, 5.902, 24.233], [4.407, 4.237, 20.374], [1.014, 3.754, 12.565], [9.695, 4.321, 18.793], [0.872, 9.715, 22.711], [4.372, 4.463, 22.706], [9.578, 8.194, 20.028], [1.151, 8.359, 16.077], [6.164, 2.948, 20.141], [5.86, 6.811, 15.373], [7.834, 6.982, 19.737], [2.49, 6.742, 18.543], [6.305, 4.336, 18.302], [6.122, 7.05, 23.808], [2.622, 1.801, 23.81], [0.871, 8.346, 24.186], [6.238, 8.27, 20.122], [2.892, 1.605, 18.401], [7.806, 4.174, 20.56], [9.622, 0.325, 22.42], [4.135, 5.423, 18.516], [6.12, 8.298, 22.223], [7.979, 0.365, 18.367], [7.986, 9.435, 20.599], [6.122, 5.575, 22.418], [0.687, 9.5, 20.488], [7.869, 8.346, 24.183], [7.784, 1.674, 19.975], [7.872, 3.097, 24.184], [4.259, 3.808, 17.027], [0.869, 3.097, 24.181], [0.871, 4.465, 22.708], [9.622, 7.05, 23.811], [9.622, 5.577, 22.42], [6.252, 9.72, 18.648], [9.612, 2.818, 20.113], [1.058, 0.864, 16.516], [9.626, 6.125, 14.987], [9.835, 2.439, 12.428], [2.617, 9.505, 18.635], [5.848, 1.857, 18.134], [0.775, 10.036, 14.831], [9.804, 2.348, 16.234], [10.135, 1.277, 14.235], [6.495, 3.102, 15.801], [2.45, 8.153, 20.195], [4.479, 1.653, 20.362], [1.655, 6.461, 13.514], [8.148, 0.211, 14.391], [2.965, 8.197, 16.97], [2.612, 2.43, 16.488], [3.039, 9.718, 14.079], [1.03, 3.669, 15.977], [5.904, 8.66, 14.852], [3.9, 1.776, 15.008], [0.317, 7.479, 12.047], [5.51, 2.768, 14.087], [9.327, 9.095, 14.78], [1.041, 9.265, 12.734], [0.676, 4.845, 14.34], [8.622, 4.302, 16.526], [8.18, 0.855, 16.443], [4.416, 9.402, 20.53], [9.547, 7.789, 16.357], [0.878, 0.288, 18.622], [4.496, 6.703, 16.864]]}, "run_times": ["melt and quench of 2 cells with the learned potential PET-MAD, 64 runs (174 atoms): 3,226 to 5,689 s each on 4 vCPUs (AMD EPYC, Intel Xeon).", "r²SCAN relaxation, 127 runs (174 atoms): 132 to 1,174 s each on 16 vCPUs (AMD EPYC, Intel Xeon).", "HSE06 single point, 4 runs (174 atoms): 539 to 1,012 s each on 16 vCPUs (AMD EPYC, Intel Xeon)."]}